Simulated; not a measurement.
{"formula": "Pd2AuSn4", "space_group": "C2/m", "property": "orbital make-up of the electronic states", "method": {"name": "r²SCAN, with Löwdin's projections of the states", "program": "our DFT code", "known_error": "In our tests on 61 crystals, our DFT code and VASP agreed within 0.05 eV on a centre and 1 point on a share nine times in ten, but another choice of orbitals often changes a share by 10 to 60% of itself, and typically moves a centre by 0.1 eV, or by 0.3 for an early metal's d and 0.7 for a metal's p."}, "notes": ["Our DFT code projects the states on free atoms' orbitals, made orthogonal by Löwdin's method, and our own script averages over energy, so counts and shares are approximate.", "A shell's centre is the mean energy of the middle 80% of its filled states, over all its element's atoms, and its marks are the means around their 10% and 90% points. Its count includes its share of the bonds, so a formally empty shell has one too.", "Energies are from the Fermi level, and states are counted down to −12 eV, or −17 for Sn 5s and Sn 5p. A shell may have gaps between its marks, so its centre is a mean and needn't be a level. Weight in a distant band can pull a mark far out, and the centre too.", "Densities of states are of both spins, and are converged to about 5%, except beside narrow peaks and in dips. Those at the Fermi level are averaged over about 0.1 eV, so beside a steep edge they take in its tail.", "The rest of the states lies in shells that aren't named, such as most elements' outer s, or in no orbital, as between the atoms. Most metals' empty p shells aren't projected on, so their neighbours' counts and shares take in part of that weight.", "These states are calculated without spin–orbit coupling, which would split Au 5d and Sn 5p."], "values": {"filled_shells": {"Pd 4d": {"electrons_per_atom": 9.3, "centre_eV": -3.54, "lower_mark_eV": -5.2, "upper_mark_eV": -2.3}, "Au 5d": {"electrons_per_atom": 9.6, "centre_eV": -5.32, "lower_mark_eV": -6.5, "upper_mark_eV": -3.7}, "Sn 5s": {"electrons_per_atom": 1.6, "centre_eV": -7.22, "lower_mark_eV": -9.7, "upper_mark_eV": -2.0}, "Sn 5p": {"electrons_per_atom": 2.5, "centre_eV": -3.21, "lower_mark_eV": -7.2, "upper_mark_eV": -0.6}}, "states_at_the_fermi_level_per_eV_per_atom": 0.34, "mean_states_per_eV_per_atom_in_ranges_from_the_fermi_level": {"−1.5 to 0 eV": 0.43, "−0.3 to 0 eV": 0.39, "0 to 0.3 eV": 0.33, "0 to 1.5 eV": 0.36}, "shares_at_the_fermi_level_percent": {"Sn 5p": 62, "Pd 4d": 15, "Sn 5s": 13, "Au 5d": 3, "the rest": 7}, "states_at_the_fermi_level_per_eV_per_atom_of_its_element": {"Pd 4d": 0.18, "Au 5d": 0.082, "Sn 5s": 0.075, "Sn 5p": 0.37}}, "structure": {"cell": {"a": 13.089, "b": 4.023, "c": 6.699, "beta": 118.55}, "sites": [["Pd", "4i", 0.2518, 0, 0.2919], ["Au", "2a", 0, 0, 0], ["Sn", "4i", 0.1043, 0, 0.4749], ["Sn", "4i", 0.3593, 0, 0.0339]], "relaxed_in": "r²SCAN", "starting_structure": "a calculated one from the Alexandria database"}, "ground_state": {"method": "r²SCAN", "program": "our DFT code", "energy_above_hull_meV_per_atom": 49, "magnetic_order": "none"}, "notes_on_the_results": {"notes": ["Within 1.5 eV of the Fermi level the density of states, per eV and atom and averaged over about 0.1 eV, is highest (0.53) at the lower end of that range. Within 1.5 eV of the Fermi level it is lowest (0.32) at +0.20 eV.", "The remaining notes are on the crystal's structure and ground state.", "The crystal lies 49 meV per atom above another structure of this formula, one built by analogy with a form of Ni₂AuSn₄, in space group R-3m."]}, "run_times": {"this_property": ["Our DFT code, r²SCAN single point with density of states (7 atoms, 486 k-points, 3,179-point k-mesh for the density of states): 49 s on 16 vCPUs (Intel Xeon)."]}}